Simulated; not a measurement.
{"formula": "ZnF2", "space_group": "P4_2/mnm", "property": "the elastic constants, and the bulk, shear and Young's moduli", "method": {"name": "small strains, starting from the crystal as relaxed in r²SCAN+D3", "program": "our DFT code", "run_in": "r²SCAN+D3", "as_run": ["Our DFT code strained the relaxed crystal, in r²SCAN+D3."], "in_general": "The cell is strained slightly along each independent direction, its atoms are relaxed, and the elastic constants are read from the stresses, in the ground state's own method and magnetic order. The moduli are Hill's means for a dense polycrystal at 0 K. They say how a perfect crystal gives at first, and nothing of when it yields or breaks. Our DFT code, VASP or ABINIT gives the forces and stresses, and our own scripts fit the constants to them. Outside our DFT code they also relax the atoms, and they correct VASP's stress for its cutoff."}, "notes": ["Our DFT code strained the relaxed crystal, in r²SCAN+D3."], "caution": "Some of these results are doubtful; see the notes after them.", "values": {"bulk_modulus_in_GPa": 119, "shear_modulus_in_GPa": 36, "Young's_modulus_in_GPa": 98}, "structure": {"cell": {"a": 4.689, "c": 3.122}, "sites": [["Zn", "2a", 0, 0, 0], ["F", "4f", 0.303, 0.303, 0]], "relaxed_in": "r²SCAN+D3", "starting_structure": "a measured one from the Crystallography Open Database"}, "notes_on_the_results": {"notes": ["Elastic constants in GPa (atoms relaxed under strains of about 1%, x along a and y in the plane of a and b): C₁₁ = 132, C₁₂ = 110, C₁₃ = 99.5, C₃₃ = 208, C₄₄ = 38.4, C₆₆ = 88.3.", "A polycrystal, by Hill's mean: bulk modulus 119 GPa, shear modulus 35.7 GPa, Young's modulus 97.5 GPa, Poisson's ratio 0.36. The crystal is so anisotropic that the mean is only a rough guide, since Reuss's and Voigt's bounds put the shear modulus between 27.7 and 43.8 GPa."]}, "run_times": {"this_calculation": ["Our DFT code, r²SCAN+D3 relaxation in a fixed cell for the elastic constants, 5 runs (6 atoms, 250 k-points): from 4 s (1 step) to 59 s (5 steps) on 4 vCPUs (Intel Xeon), summing to 1.9 min."]}}